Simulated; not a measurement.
{"formula": "C12H14FeN4O6", "space_group": "P-1", "property": "electric field gradients and quadrupole couplings", "method": {"name": "r²SCAN+rVV10", "program": "dft", "known_error": "In our tests on 74 crystals, none a known magnet or with a U, 83 quadrupole couplings lay typically 10% from the measured ones, but small ones can be far off, and in four salts with nearly degenerate d orbitals Fe's Mössbauer splittings were mostly 1.6 to 3 times too large."}, "notes": ["The gradients are for atoms at rest. Vzz is the tensor's principal value of largest size. A coupling is the size of eQVzz/h, for the isotope's tabulated quadrupole moment Q (Stone, IAEA, INDC(NDS)-0833, 2021). A site's number counts its element's sites in the structure's order.", "The gradients are those of the magnetic state, whose order, uneven filling of the orbitals or slight distortion can give a site a gradient or an asymmetry that the structure's symmetry forbids. Where it makes a site's atoms differ, the largest is given. An NQR line leaves out the hyperfine field of that order, which would split it.", "Our tests had no ²H, and no ¹⁴N in a molecule. Where water or a CH₃, NH₃ or NH₄ group turns, a measured coupling is an average, and can be far smaller.", "The remaining notes are on the crystal's structure and ground state.", "Without a U, the gap in r²SCAN+rVV10 of a compound with moments on an open d shell can be several times too narrow.", "r²SCAN+rVV10 can choose the wrong magnetic order, or give one to a crystal that really has none."], "caution": "Some of these results are doubtful; see the notes after them.", "structure": {"cell": {"a": 5.021, "b": 6.241, "c": 12.153, "alpha": 104.09, "beta": 90.56, "gamma": 111.97}, "sites": [["Fe", "1a", 0, 0, 0], ["C", "2i", 0.0054, 0.1097, 0.7817], ["C", "2i", 0.0448, 0.1092, 0.6689], ["C", "2i", 0.1496, 0.7533, 0.1469], ["C", "2i", 0.2233, 0.8424, 0.7682], ["C", "2i", 0.2596, 0.8418, 0.6544], ["C", "2i", 0.3942, 0.6873, 0.5838], ["O", "2i", 0.172, 0.7748, 0.0448], ["O", "2i", 0.2498, 0.634, 0.1896], ["O", "2i", 0.3947, 0.2955, 0.0685], ["N", "2i", 0.0979, 0.9758, 0.8317], ["N", "2i", 0.1709, 0.9768, 0.6049], ["H", "2i", 0.0343, 0.7854, 0.3713], ["H", "2i", 0.2272, 0.5273, 0.5274], ["H", "2i", 0.3006, 0.737, 0.8088], ["H", "2i", 0.3734, 0.4461, 0.1086], ["H", "2i", 0.4627, 0.2163, 0.4706], ["H", "2i", 0.4369, 0.6799, 0.9741], ["H", "2i", 0.487, 0.373, 0.3632]], "relaxed_in": "r²SCAN+rVV10", "starting_structure": "a measured one from the Crystallography Open Database"}, "values": {"sites": {"Fe": {"Vzz_1e21_V_per_m2": 14.9, "asymmetry": 0.45}, "C1": {"Vzz_1e21_V_per_m2": -2.03, "asymmetry": 0.83}, "C2": {"Vzz_1e21_V_per_m2": 3.47, "asymmetry": 0.53}, "C3": {"Vzz_1e21_V_per_m2": 3.45, "asymmetry": 0.41}, "C4": {"Vzz_1e21_V_per_m2": 2.76, "asymmetry": 0.94}, "C5": {"Vzz_1e21_V_per_m2": 3.38, "asymmetry": 0.43}, "C6": {"Vzz_1e21_V_per_m2": 0.78, "asymmetry": 0.85}, "O1": {"Vzz_1e21_V_per_m2": 10.4, "asymmetry": 0.81, "isotope": "17O", "quadrupole_coupling_size_MHz": 6.45, "highest_NQR_line_MHz": 1.76}, "O2": {"Vzz_1e21_V_per_m2": -12.9, "asymmetry": 0.39, "isotope": "17O", "quadrupole_coupling_size_MHz": 7.98, "highest_NQR_line_MHz": 2.33}, "O3": {"Vzz_1e21_V_per_m2": -12.8, "asymmetry": 0.78, "isotope": "17O", "quadrupole_coupling_size_MHz": 7.94, "highest_NQR_line_MHz": 2.18}, "N1": {"Vzz_1e21_V_per_m2": -7.58, "asymmetry": 0.37, "Vzz_axis": "at 57° to its shortest bond (to C)", "isotope": "14N", "quadrupole_coupling_size_MHz": 3.75, "highest_NQR_line_MHz": 3.15}, "N2": {"Vzz_1e21_V_per_m2": -10.0, "asymmetry": 0.37, "Vzz_axis": "at 58° to its shortest bond (to C)", "isotope": "14N", "quadrupole_coupling_size_MHz": 4.95, "highest_NQR_line_MHz": 4.17}, "H1": {"Vzz_1e21_V_per_m2": 2.8, "asymmetry": 0.04, "isotope": "2H", "quadrupole_coupling_size_MHz": 0.194, "highest_NQR_line_MHz": 0.147}, "H2": {"Vzz_1e21_V_per_m2": 2.77, "asymmetry": 0.03, "isotope": "2H", "quadrupole_coupling_size_MHz": 0.192, "highest_NQR_line_MHz": 0.145}, "H3": {"Vzz_1e21_V_per_m2": 2.72, "asymmetry": 0.11, "isotope": "2H", "quadrupole_coupling_size_MHz": 0.188, "highest_NQR_line_MHz": 0.146}, "H4": {"Vzz_1e21_V_per_m2": 2.9, "asymmetry": 0.13, "isotope": "2H", "quadrupole_coupling_size_MHz": 0.2, "highest_NQR_line_MHz": 0.157}, "H5": {"Vzz_1e21_V_per_m2": 2.66, "asymmetry": 0.03, "isotope": "2H", "quadrupole_coupling_size_MHz": 0.184, "highest_NQR_line_MHz": 0.139}, "H6": {"Vzz_1e21_V_per_m2": 3.51, "asymmetry": 0.09, "isotope": "2H", "quadrupole_coupling_size_MHz": 0.242, "highest_NQR_line_MHz": 0.187}, "H7": {"Vzz_1e21_V_per_m2": 2.77, "asymmetry": 0.04, "isotope": "2H", "quadrupole_coupling_size_MHz": 0.191, "highest_NQR_line_MHz": 0.146}}}, "ground_state": {"method": "r²SCAN+rVV10", "program": "dft", "energy_above_hull_meV_per_atom": 184, "magnetic_order": "antiferromagnetic"}, "notes_on_the_results": {"notes": ["By Löwdin's projections, N1's p orbital along the axis of Vzz holds 1.57 electrons, and the two across it 1.18 each on average; N2's p orbital along the axis of Vzz holds 1.61 electrons, and the two across it 1.13 each on average. These counts move charge from anions to cations, so they compare only between sites with like neighbours, and to about 0.03 electron. In our tests such counts followed large changes of a gradient, but not always those of about 10%.", "Where the asymmetry is near 1, Vzz's sign and axis say little.", "The remaining notes are on the crystal's structure and ground state.", "Its volume ends 8% smaller than in the measured structure from which it began. The calculation leaves out thermal and zero-point expansion."]}, "run_times": {"this_property": ["r²SCAN+rVV10 single point with electric field gradients (74 atoms, 72 k-points, spin-polarised): 3.0 min on 16 vCPUs (AMD EPYC).", "r²SCAN+rVV10 single point (74 atoms, 72 k-points, spin-polarised): 3.5 min on 16 vCPUs (AMD EPYC).", "Together these used 1.7 vCPU-hours."]}}